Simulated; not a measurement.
{"formula": "FeOCl", "space_group": "Pmmn", "property": "relaxed structure and ground state", "method": {"name": "vdW-DF2", "program": "VASP 6.6.1", "in_general": "The crystal is relaxed with density functional theory in VASP, a plane-wave PAW code, using vdW-DF2, a nonlocal van der Waals functional, with spin. DFT starts from a learned potential's guess (PET-MAD or PET-OMat) where that lies near the starting structure, and from the starting structure too where the guess goes far. A few collinear magnetic orders are tried wherever a moment survives, and the relaxation keeps the starting symmetry unless such an order lowers it. All this is at 0 K, for perfectly ordered crystals, without zero-point energy, spin–orbit coupling or a Hubbard U. VASP gives the energies, forces and stresses, and our own optimiser moves the atoms and the cell, with the stress corrected for the finite cutoff.", "caveats": ["This functional's exchange is a GGA's, which makes a magnetic insulator's gap far too narrow, or closes it. In our test rev-vdW-DF2 gave NiCl₂ 1.0 eV, where HSE06 gave 4.2."]}, "notes": ["This functional's exchange is a GGA's, which makes a magnetic insulator's gap far too narrow, or closes it. In our test rev-vdW-DF2 gave NiCl₂ 1.0 eV, where HSE06 gave 4.2."], "values": {"volume_Å3_per_atom": 17.31, "density_g_per_cm3": 3.43, "formation_energy_eV_per_atom": -1.314, "band_gap_eV": 0.21, "least_direct_gap_eV": 0.33, "magnetic_order": "antiferromagnetic", "net_spin_moment_μB_per_formula_unit": 0.0, "largest_atomic_spin_moment_μB": 3.38}, "structure": {"origin_choice": 2, "cell": {"a": 3.485, "b": 3.697, "c": 8.064}, "sites": [["Fe", "2a", 0.25, 0.25, 0.1237], ["O", "2b", 0.25, 0.75, 0.053], ["Cl", "2b", 0.25, 0.75, 0.6694]], "relaxed_in": "vdW-DF2", "starting_structure": "a measured one from the Crystallography Open Database", "before_relaxation": {"space_group": "Pmmn", "origin_choice": 2, "cell": {"a": 3.302, "b": 3.78, "c": 7.917}, "sites": [["Fe", "2a", 0.25, 0.25, 0.1157], ["O", "2b", 0.25, 0.75, 0.0483], ["Cl", "2b", 0.25, 0.75, 0.67]]}}, "measured": ["Measured at an unlisted temperature: a = 3.302 Å, b = 3.780 Å and c = 7.917 Å (Lind, Acta Crystallographica B 26, 1058, 1970; COD 2106381). The relaxed volume is 5.1% larger. In the measured cell, the relaxed fractional coordinates put every atom within 0.07 Å of its measured place."], "notes_on_the_results": {"notes": ["Relaxed FeOCl: space group Pmmn, 6 atoms in the primitive cell, 17.31 Å³ per atom, 3.43 g/cm³", "Neighbours: Fe has 4 O (2 at 1.93 and 2 at 2.25 Å, the nearest two 146° apart) and 2 Cl at 2.41 Å [FeO₄Cl₂ octahedron, uneven bonds, angles 79 to 102°]. O has 4 Fe (2 at 1.93 and 2 at 2.25 Å, the nearest two 146° apart). Cl has 2 Fe at 2.41 Å (92° apart). The shortest Fe–Fe distance is 3.23 Å.", "The strongest bonds, judged by their lengths, form layers, and the shortest contact between those is Cl–Cl at 3.73 Å.", "DFT ends in this structure both from the starting structure and from a learned potential's guess.", "Formation energy: −1.314 eV per atom, from ferromagnetic bcc Fe (space group Im-3m), O₂ molecules and Cl₂ molecules.", "Magnetism: antiferromagnetic, with no net moment. Spins are opposed in half of the Fe–Fe pairs at 3.23 Å and in all at 3.48 Å. The spins form alternating (110) layers, 2.5 Å apart. The pairs that O bridges at over 140° are Fe–O–Fe at 3.70 Å (146°), all opposed. The moments within atomic spheres, whose radii are about 0.4 of each atom's shortest bond and so grow with it, are Fe ±3.38 μB.", "This is the lowest state found from ten collinear starts. On the structure relaxed from parallel spins, rougher runs with fewer k-points give the states these energies in meV per Fe, by the share of Fe–Fe pairs that are opposed: this order (half at 3.18 Å, all at 3.40 Å and all at 3.78 Å), −283; half at 3.18 Å, half at 3.40 Å and all at 3.78 Å, −273; half at 3.18 Å, none at 3.40 Å and all at 3.78 Å, −256; 1/4 at 3.18 Å, half at 3.40 Å and half at 3.78 Å, −147; parallel, 0. With each relaxed and with the full k-points, this state lies 315 meV per Fe below parallel spins. The list leaves out further states, from −109 up.", "This order strains the crystal by up to 0.8%, which is averaged out in the structure above.", "Band gap (vdW-DF2): 0.21 eV, indirect. The least direct gap is 0.33 eV. That is in the zone of the magnetic cell, which is twice as large as the crystal's primitive cell and folds its bands."]}, "run_times": {"this_calculation": ["VASP, vdW-DF2 single point, 13 runs (light settings): from 29 s (6 atoms, 48 k-points, spin-polarised) to 3.0 min (12 atoms, 72 k-points, spin-polarised) on 16 vCPUs, summing to 19 min.", "VASP, vdW-DF2 single point, 2 runs (24 atoms, spin-polarised, light settings): 5.3 min (36 k-points) and 8.1 min (32 k-points) on 32 vCPUs (AMD EPYC).", "The learned potential PET-OMat, finite-difference Hessian to precondition DFT's relaxation, 7 runs: from 8 s (6 atoms) to 9 s (12 atoms) on 4 vCPUs (AMD EPYC), summing to 61 s.", "VASP, vdW-DF2 relaxation, 7 runs (spin-polarised): from 5.5 min (6 atoms, 80 k-points, 5 steps) to 18 min (12 atoms, 63 k-points, 6 steps) on 16 vCPUs (AMD EPYC), summing to 72 min.", "VASP, vdW-DF2 single point with band energies (12 atoms, 96 k-points, bands at 216 k-points, spin-polarised): 19 min on 16 vCPUs (AMD EPYC).", "Together these used 37 vCPU-hours."]}}